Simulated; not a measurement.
{"formula": "Mg6ZnSn", "space_group": "P4/mmm", "property": "electric field gradients and quadrupole couplings", "method": {"name": "r²SCAN", "program": "dft", "known_error": "In our tests on 74 crystals, 83 quadrupole couplings of various elements lay typically 10% from the measured ones, and within 25% four times in five, though small ones can be far off."}, "notes": ["The gradients are for atoms at rest. Vzz is the tensor's principal value of largest size. A coupling is the size of eQVzz/h, for the isotope's tabulated quadrupole moment Q (Stone, IAEA, INDC(NDS)-0833, 2021). A site's number counts its element's sites in the structure's order.", "Spin–orbit coupling is left out, which can move the gradients at and beside Sn. In our tests it moved some heavy elements' by next to nothing, and Bi's in Bi₂Se₃ by over half."], "caution": "Some of these results are doubtful; see the notes after them.", "values": {"sites": {"Mg1": {"Vzz_1e21_V_per_m2": -0.3, "asymmetry": 0.0, "isotope": "25Mg", "quadrupole_coupling_size_MHz": 1.44, "highest_NQR_line_MHz": 0.432}, "Mg2": {"Vzz_1e21_V_per_m2": -0.29, "asymmetry": 0.0, "isotope": "25Mg", "quadrupole_coupling_size_MHz": 1.38, "highest_NQR_line_MHz": 0.413}, "Mg3": {"Vzz_1e21_V_per_m2": -0.21, "asymmetry": 0.36, "isotope": "25Mg", "quadrupole_coupling_size_MHz": 0.998, "highest_NQR_line_MHz": 0.292}, "Zn": {"Vzz_1e21_V_per_m2": -0.82, "asymmetry": 0.0, "Vzz_axis": "along c", "isotope": "67Zn", "quadrupole_coupling_size_MHz": 2.43, "highest_NQR_line_MHz": 0.729}, "Sn": {"Vzz_1e21_V_per_m2": 5.46, "asymmetry": 0.0}}}, "structure": {"cell": {"a": 4.382, "c": 8.757}, "sites": [["Mg", "1a", 0, 0, 0], ["Mg", "1b", 0, 0, 0.5], ["Mg", "4i", 0, 0.5, 0.2392], ["Zn", "1c", 0.5, 0.5, 0], ["Sn", "1d", 0.5, 0.5, 0.5]], "relaxed_in": "r²SCAN", "starting_structure": "a calculated one from the Alexandria database"}, "ground_state": {"method": "r²SCAN", "program": "dft", "energy_above_hull_meV_per_atom": 58, "magnetic_order": "none"}, "notes_on_the_results": {"notes": ["At Mg1, Mg2, Mg3 and Sn, a coarser mesh of k-points may change the gradient by up to a quarter, or by 0.04 × 10²¹ V/m² where it is small.", "The remaining notes are on the crystal's structure and ground state.", "Learned potentials relaxed some other structures of this formula and put them higher, and DFT didn't calculate them, so one may still be lower."]}, "run_times": {"this_property": ["r²SCAN single point with electric field gradients (8 atoms, 2,366 k-points): 11 s on 16 vCPUs (AMD EPYC).", "r²SCAN single point with electric field gradients (8 atoms, 1,152 k-points): 15 s on 4 vCPUs (AMD EPYC).", "Together these used 3.9 vCPU-minutes."]}}